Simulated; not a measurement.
{"formula": "CoIrS4", "space_group": "P2_1/c", "property": "Bader charges", "method": {"name": "r²SCAN, with Bader's analysis of the density", "program": "our DFT code", "known_error": "In our tests on over 100 crystals, our DFT code's and VASP's mean charges of an element differed by 0.01 e in the median, and by about 0.3 e at most, in perchlorates, where our DFT code's match a calculation with all the electrons."}, "notes": ["Sites are numbered by element in the order of the structure's list, and are given only where an element's atoms differ by 0.05 e or more.", "A Bader charge is not an oxidation state: in a salt it's usually smaller, and in an alloy it also counts how the atoms share the space.", "Our own script averages the atoms' charges, and gives any maximum of the density on a bond between two like atoms of a non-metal or metalloid to those atoms.", "Electrons between the atoms, as in an electride, count as an atom's unless the density has a maximum there.", "The values leave out spin–orbit coupling.", "The remaining notes are on the crystal's structure and ground state.", "Without a U, r²SCAN can turn an insulating sulfide or selenide with moments into a metal, as r²SCAN did GaV₄S₈ in our tests, though most such metals had no gap in HSE06 either.", "r²SCAN can give a metal moments that are too large, or that the real one lacks, and can choose the wrong order."], "structure": {"cell": {"a": 5.655, "b": 5.635, "c": 5.634, "beta": 89.89}, "sites": [["Co", "2a", 0, 0, 0], ["Ir", "2d", 0.5, 0, 0.5], ["S", "4e", 0.1072, 0.11, 0.389], ["S", "4e", 0.3836, 0.613, 0.3871]], "relaxed_in": "r²SCAN", "starting_structure": "a calculated one from the Alexandria database"}, "values": {"mean_charges_e": {"Co": 0.75, "Ir": 0.57, "S": -0.33}, "charges_of_unlike_sites_e": {"S1": -0.36, "S2": -0.29}, "mean_basin_volumes_Å3": {"Co": 10.2, "Ir": 15.3, "S": 16.1}}, "ground_state": {"method": "r²SCAN", "program": "our DFT code", "energy_above_hull_meV_per_atom": 20, "magnetic_order": "ferromagnetic"}, "run_times": {"this_property": ["Our DFT code, r²SCAN single point with Bader charges (12 atoms, 560 k-points, spin-polarised): 53 s on 16 vCPUs (AMD EPYC)."]}}